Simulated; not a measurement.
{"formula": "Mg6InBi5", "space_group": "P-1", "property": "Bader charges", "method": {"name": "r²SCAN+rVV10, with Bader's analysis of the density", "program": "our DFT code", "known_error": "In our tests on over 100 crystals, our DFT code's and VASP's mean charges of an element differed by 0.01 e in the median, and by about 0.3 e at most, in perchlorates, where our DFT code's match a calculation with all the electrons."}, "notes": ["Sites are numbered by element in the order of the structure's list, and are given only where an element's atoms differ by 0.05 e or more.", "A Bader charge is not an oxidation state: in a salt it's usually smaller, and in an alloy it also counts how the atoms share the space.", "Our own script averages the atoms' charges, and gives any maximum of the density on a bond between two like atoms of a non-metal or metalloid to those atoms.", "Electrons between the atoms, as in an electride, count as an atom's unless the density has a maximum there.", "The values leave out spin–orbit coupling."], "structure": {"cell": {"a": 6.677, "b": 6.772, "c": 7.819, "alpha": 87.36, "beta": 70.96, "gamma": 76.57}, "sites": [["Mg", "2i", 0.0794, 0.3227, 0.7271], ["Mg", "2i", 0.3112, 0.9507, 0.2114], ["Mg", "2i", 0.4758, 0.4145, 0.3126], ["In", "1a", 0, 0, 0], ["Bi", "1f", 0.5, 0, 0.5], ["Bi", "2i", 0.1326, 0.7275, 0.5647], ["Bi", "2i", 0.3083, 0.358, 0.0167]], "relaxed_in": "r²SCAN+rVV10", "starting_structure": "a calculated one from the Alexandria database"}, "values": {"mean_charges_e": {"Mg": 1.49, "In": -0.85, "Bi": -1.62}, "charges_of_unlike_sites_e": {"Bi1": -1.46, "Bi2": -1.7, "Bi3": -1.61}, "mean_basin_volumes_Å3": {"Mg": 8.3, "In": 40.0, "Bi": 47.1}}, "ground_state": {"method": "r²SCAN+rVV10", "program": "our DFT code", "energy_above_hull_meV_per_atom": 122, "magnetic_order": "none"}, "run_times": {"this_property": ["Our DFT code, r²SCAN+rVV10 single point with Bader charges (12 atoms, 320 k-points): 47 s on 16 vCPUs (Intel Xeon)."]}}